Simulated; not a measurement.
{"series": "Responses to fields and strains: Fluorite oxides with 2 In on cation sites and 1 anion vacancy, in a cell of 32 formula units, as a (001) film at -2% strain", "what_changes": "the host", "about": "These values are gathered from the members' own records, and the series may have further members that aren't given here. A pair of members is compared in the methods that have both. The methods disagree on it if two put it in opposite orders, each by more than any stated margin, and it's otherwise too close to tell if one is within that margin. Signs are counted likewise. A percentage is null where the mean size is within the margin. Agreement between methods doesn't show that they're right.", "quantities": [{"quantity": "the polar phase's static permittivity normal to the film", "methods_and_checks": ["DFT, for one domain at 0 K, from structures that the learned potential PET-MAD proposed. Each functional has its own relaxations. Against measurements, the static permittivity of stress-free cells in r²SCAN+rVV10 had errors of −31 to +145% (8 values) in HfO2 and its alloys and −11 to +27% (6 values) in ZrO2 and its alloys."], "members": [{"member": "HfO2", "r²SCAN+rVV10": 20.9, "r²SCAN": 21.3, "PBEsol": 21.8, "LDA": 20.8}, {"member": "ZrO2", "r²SCAN+rVV10": 26.5, "r²SCAN": 27.0, "PBEsol": 27.3, "LDA": 26.3}], "agreement": {"margin": 0.3, "all methods": {"on_each_member's_sign": {"agree": 2, "disagree": 0}, "on_each_pair's_order": {"agree": 1, "disagree": 0}}, "r²SCAN against r²SCAN+rVV10": {"on_each_member's_sign": {"agree": 2, "disagree": 0}, "on_each_pair's_order": {"agree": 1, "disagree": 0}, "mean_difference": 0.45, "mean_absolute_difference_as_percent_of_the_mean_size": 1.9, "mean_absolute_difference_in_changes_between_members_as_percent_of_their_mean_size": 1.8}, "PBEsol against r²SCAN+rVV10": {"on_each_member's_sign": {"agree": 2, "disagree": 0}, "on_each_pair's_order": {"agree": 1, "disagree": 0}, "mean_difference": 0.85, "mean_absolute_difference_as_percent_of_the_mean_size": 3.6, "mean_absolute_difference_in_changes_between_members_as_percent_of_their_mean_size": 1.8}, "LDA against r²SCAN+rVV10": {"on_each_member's_sign": {"agree": 2, "disagree": 0}, "on_each_pair's_order": {"agree": 1, "disagree": 0}, "mean_difference": -0.15, "mean_absolute_difference_as_percent_of_the_mean_size": 0.6, "mean_absolute_difference_in_changes_between_members_as_percent_of_their_mean_size": 1.8}}}, {"quantity": "the polar phase's e33, in C/m²", "methods_and_checks": ["DFT, for one domain at 0 K, from structures that the learned potential PET-MAD proposed. Each functional has its own relaxations. Signs are for an axis along the polarisation, as counted from the fluorite structure. This quantity wasn't checked against measurements in HfO2 or ZrO2."], "members": [{"member": "HfO2", "r²SCAN+rVV10": -0.66, "r²SCAN": -0.51, "PBEsol": -0.61, "LDA": -0.77}, {"member": "ZrO2", "r²SCAN+rVV10": -0.72, "r²SCAN": -0.53, "PBEsol": -0.67, "LDA": -0.93}], "agreement": {"margin": 0.015, "all methods": {"on_each_member's_sign": {"agree": 2, "disagree": 0}, "on_each_pair's_order": {"agree": 1, "disagree": 0}}, "r²SCAN against r²SCAN+rVV10": {"on_each_member's_sign": {"agree": 2, "disagree": 0}, "on_each_pair's_order": {"agree": 1, "disagree": 0}, "mean_difference": 0.17, "mean_absolute_difference_as_percent_of_the_mean_size": 24.6, "mean_absolute_difference_in_changes_between_members_as_percent_of_their_mean_size": 66.7}, "PBEsol against r²SCAN+rVV10": {"on_each_member's_sign": {"agree": 2, "disagree": 0}, "on_each_pair's_order": {"agree": 1, "disagree": 0}, "mean_difference": 0.05, "mean_absolute_difference_as_percent_of_the_mean_size": 7.2, "mean_absolute_difference_in_changes_between_members_as_percent_of_their_mean_size": 0.0}, "LDA against r²SCAN+rVV10": {"on_each_member's_sign": {"agree": 2, "disagree": 0}, "on_each_pair's_order": {"agree": 1, "disagree": 0}, "mean_difference": -0.16, "mean_absolute_difference_as_percent_of_the_mean_size": 23.2, "mean_absolute_difference_in_changes_between_members_as_percent_of_their_mean_size": 166.7}}}, {"quantity": "the polar phase's d33 with its plane clamped, in pm/V", "methods_and_checks": ["DFT, for one domain at 0 K, from structures that the learned potential PET-MAD proposed. Each functional has its own relaxations. Signs are for an axis along the polarisation, as counted from the fluorite structure. This quantity wasn't checked against measurements in HfO2 or ZrO2."], "members": [{"member": "HfO2", "r²SCAN+rVV10": -1.5, "r²SCAN": -1.17, "PBEsol": -1.45, "LDA": -1.75}, {"member": "ZrO2", "r²SCAN+rVV10": -1.77, "r²SCAN": -1.29, "PBEsol": -1.69, "LDA": -2.23}], "agreement": {"margin": 0.05, "all methods": {"on_each_member's_sign": {"agree": 2, "disagree": 0}, "on_each_pair's_order": {"agree": 1, "disagree": 0}}, "r²SCAN against r²SCAN+rVV10": {"on_each_member's_sign": {"agree": 2, "disagree": 0}, "on_each_pair's_order": {"agree": 1, "disagree": 0}, "mean_difference": 0.405, "mean_absolute_difference_as_percent_of_the_mean_size": 24.8, "mean_absolute_difference_in_changes_between_members_as_percent_of_their_mean_size": 55.6}, "PBEsol against r²SCAN+rVV10": {"on_each_member's_sign": {"agree": 2, "disagree": 0}, "on_each_pair's_order": {"agree": 1, "disagree": 0}, "mean_difference": 0.065, "mean_absolute_difference_as_percent_of_the_mean_size": 4.0, "mean_absolute_difference_in_changes_between_members_as_percent_of_their_mean_size": 11.1}, "LDA against r²SCAN+rVV10": {"on_each_member's_sign": {"agree": 2, "disagree": 0}, "on_each_pair's_order": {"agree": 1, "disagree": 0}, "mean_difference": -0.355, "mean_absolute_difference_as_percent_of_the_mean_size": 21.7, "mean_absolute_difference_in_changes_between_members_as_percent_of_their_mean_size": 77.8}}}, {"quantity": "the tetragonal phase's static permittivity normal to the film, with its fourfold axis in the film's plane", "methods_and_checks": ["DFT, for one domain at 0 K, from structures that the learned potential PET-MAD proposed. Each functional has its own relaxations. Against measurements, the static permittivity of stress-free cells in r²SCAN+rVV10 had errors of −31 to +145% (8 values) in HfO2 and its alloys and −11 to +27% (6 values) in ZrO2 and its alloys."], "members": [{"member": "HfO2", "note": "In every method the tetragonal cell has distorted with the cell's own period, and only 53% of the Hf and Zr that could have eight bonds keep them. That can halve its permittivity.", "r²SCAN+rVV10": 30.1, "r²SCAN": 30.9, "PBEsol": 31.9, "LDA": 30.3}, {"member": "ZrO2", "r²SCAN+rVV10": 50.2, "r²SCAN": 57.4, "PBEsol": 54.4, "LDA": 43.4}], "agreement": {"margin": 0.4, "all methods": {"on_each_member's_sign": {"agree": 2, "disagree": 0}, "on_each_pair's_order": {"agree": 1, "disagree": 0}}, "r²SCAN against r²SCAN+rVV10": {"on_each_member's_sign": {"agree": 2, "disagree": 0}, "on_each_pair's_order": {"agree": 1, "disagree": 0}, "mean_difference": 4.0, "mean_absolute_difference_as_percent_of_the_mean_size": 10.0, "mean_absolute_difference_in_changes_between_members_as_percent_of_their_mean_size": 31.8}, "PBEsol against r²SCAN+rVV10": {"on_each_member's_sign": {"agree": 2, "disagree": 0}, "on_each_pair's_order": {"agree": 1, "disagree": 0}, "mean_difference": 3.0, "mean_absolute_difference_as_percent_of_the_mean_size": 7.5, "mean_absolute_difference_in_changes_between_members_as_percent_of_their_mean_size": 11.9}, "LDA against r²SCAN+rVV10": {"on_each_member's_sign": {"agree": 2, "disagree": 0}, "on_each_pair's_order": {"agree": 1, "disagree": 0}, "mean_difference": -3.3, "mean_absolute_difference_as_percent_of_the_mean_size": 8.7, "mean_absolute_difference_in_changes_between_members_as_percent_of_their_mean_size": 34.8}}}, {"quantity": "the monoclinic phase's static permittivity normal to the film, with its long axis (when stress-free) along the film's normal and its twofold axis in the film's plane", "methods_and_checks": ["DFT, for one domain at 0 K, from structures that the learned potential PET-MAD proposed. Each functional has its own relaxations. Against measurements, the static permittivity of stress-free cells in r²SCAN+rVV10 had errors of −31 to +145% (8 values) in HfO2 and its alloys and −11 to +27% (6 values) in ZrO2 and its alloys."], "members": [{"member": "HfO2", "r²SCAN+rVV10": 14.3, "r²SCAN": 14.5, "PBEsol": 14.9, "LDA": 14.3}, {"member": "ZrO2", "r²SCAN+rVV10": 15.9, "r²SCAN": 16.1, "PBEsol": 16.5, "LDA": 15.6}], "agreement": {"margin": 0.2, "all methods": {"on_each_member's_sign": {"agree": 2, "disagree": 0}, "on_each_pair's_order": {"agree": 1, "disagree": 0}}, "r²SCAN against r²SCAN+rVV10": {"on_each_member's_sign": {"agree": 2, "disagree": 0}, "on_each_pair's_order": {"agree": 1, "disagree": 0}, "mean_difference": 0.2, "mean_absolute_difference_as_percent_of_the_mean_size": 1.3, "mean_absolute_difference_in_changes_between_members_as_percent_of_their_mean_size": 0.0}, "PBEsol against r²SCAN+rVV10": {"on_each_member's_sign": {"agree": 2, "disagree": 0}, "on_each_pair's_order": {"agree": 1, "disagree": 0}, "mean_difference": 0.6, "mean_absolute_difference_as_percent_of_the_mean_size": 4.0, "mean_absolute_difference_in_changes_between_members_as_percent_of_their_mean_size": 0.0}, "LDA against r²SCAN+rVV10": {"on_each_member's_sign": {"agree": 2, "disagree": 0}, "on_each_pair's_order": {"agree": 1, "disagree": 0}, "mean_difference": -0.15, "mean_absolute_difference_as_percent_of_the_mean_size": 1.0, "mean_absolute_difference_in_changes_between_members_as_percent_of_their_mean_size": 18.8}}}]}